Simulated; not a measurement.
{"film": "amorphous In–Al–Zn oxide (In:Al:Zn = 1:1:1)", "atoms_in_a_cell": {"In": 22, "Al": 22, "Zn": 22, "O": 88}, "method": "Plane-wave PAW calculations in our DFT code, on periodic amorphous cells of 52 to 72 metal atoms, which a learned potential quenched and r²SCAN relaxed. The other methods are single points there, and the nuclei are at rest. DD-PBE0 has 1/ε∞ of exact exchange, and HISS is a double range-separated hybrid. DD-RSH-CAM has Thomas and Fermi's range here, counting any filled outer d shells, which isn't fitted to ε(q) as the published method's is. In the gaps that share is 0.304 and that range 1.25 Å⁻¹, while for ε∞ DD-PBE0's share is 1.11 over r²SCAN's ε∞ of the cell. The structures are from the one k-point (¼, ¼, ¼), and the levels and masses from a 2×2×2 mesh that includes Γ. Permittivities are by perturbation theory, with the field on a shifted 2×2×2 mesh in r²SCAN, and at that one k-point in DD-PBE0, which lowered a hybrid's ε∞ by 1% in a cell of InGaZnO₄. The middle of the smooth cutoff is at 540 eV, or 510 in the hybrids and 570 in TASK, and the ageing's trials were at 330.", "film's_making": "The film is modelled by 6 cubic and periodic cells of 154 atoms, with no surface and no hydrogen of their own. They're fully oxidised (In at +3, Al at +3, Zn at +2), so no cation dopes them, and they have no carriers. A learned potential cooled each from a melt, at 30 K/ps from 1,900 to 700 K, at no pressure. Its cations began mixed at random, and cells so small can't show whether they would separate. r²SCAN relaxed the cells to zero pressure, though a cube keeps a shear stress, mostly of 1 to 2 GPa, and aged them: it put a vacancy (neutral, and +2) or a proton at each O, or a hydride beside each metal atom, relaxed, undid that and relaxed again, and kept forms that were over 0.04 eV lower with no O–O or metal–metal bond. A wider search can still find lower ones. A sputtered or ALD film isn't made so, and its structure may differ.", "definitions": "The gap is from the highest filled level to the lowest empty one. The former is a localised tail state, so it isn't a Tauc gap. An edge's zero is the electrostatic potential within 0.5 Å of the O nuclei, less the free atom's, as a mean. It depends on the PAW datasets, so only changes between films in one method mean anything. Those aren't band offsets, since the zero moves with O's neighbours, as a core level does. The mass is the mean of three at the conduction band's minimum, with no carriers. The ions' part is harmonic and at fixed strain, and one soft mode can raise it greatly, so a film's is its cells' median. A metal atom is bonded to each O within 2.65 Å for In, 2.35 Å for Al and 2.5 Å for Zn. The number of atoms that a state is spread over is the inverse of the sum of their shares' squares. Bragg strength is the mean of the three largest |⟨exp(ik·r)⟩|², and crystal-like atoms are counted by Steinhardt's q₆, each for the more ordered of the cations and the anions. A cell that passed 0.35 or 25% was dropped.", "known_errors": "The following tests are of the same methods in amorphous In–Ga–Zn oxides, and not in this film. In one cell of InGaZnO₄, Γ alone gave gaps within 0.05 eV (1.1%) of this mesh's in r²SCAN, TASK, HSE06, PBE0, DD-RSH-CAM and G₀W₀, and finer meshes raised r²SCAN's ε∞ by 0.4%. G₀W₀'s gap there, at Γ, was 21% wider from HSE06 than from r²SCAN. Before any ageing, eight cells of InGaZnO₄ that were three times as large had mean gaps at Γ 11 ± 4% narrower in r²SCAN and 7 ± 2% in HSE06 than eight of 168 atoms (with standard errors). So the gap isn't converged in size, probably since a larger cell holds a deeper tail state. In r²SCAN those cells were 1.3 ± 0.8% denser, and their mean bonds 0.1 to 0.2% longer. For ten cells drawn at random across the films, r²SCAN in VASP (at 600 eV, with its own PAW datasets) gave gaps at Γ 1.2 to 2.7% narrower than our DFT code's, and pressures of 0.8 to 1.1 GPa, which our DFT code's stiffnesses turn into 0.8 to 1.2% more volume. With harder datasets, at 750 eV and Γ alone, one of them had −0.6 GPa.", "lab_check": "Measured amorphous oxides with Sn, Si or Mg were compared with the nearest of our films, or with a mean of two. Films with W, Al, Hf or any other added cation weren't checked, nor were any masses, edges or permittivities. Four densities, of In–Si and In–Sn oxides, were 7.2% off in r²SCAN (root mean square), and their changes by 60% of the measured ones, which misses our bars of 5 and 50%. In–Si's three were 5 to 9% too high and In–Sn's 4% too low, but they were measured in different ways. With no bar set, ours were 16 and 21% denser than an ALD Sn–Zn oxide and SnO₂ from solution. The peaks of nine In–O, Sn–O and Zn–O bond lengths were 0.8% off (root mean square), within our bar of 2%. Against six measured gaps of oxides with Sn or Mg, HSE06's were 17 to 45% too narrow (31% on average), which misses our bar of 15%, r²SCAN's 63% and TASK's 36%, while DD-RSH-CAM's were on average 18% too wide. HISS's and DD-PBE0's were 12 and 15% off, either way (root mean squares). No method gave the changes from film to film better than guessing none, though the papers' ways of reading a gap differ by about as much as their films do. A measured gap is an extrapolated onset, which leaves out the tail states that set these.", "cell": 5, "structure_in_r²SCAN": {"cube's_side_Å": 12.4725, "positions_Å": ["In 7.173 8.825 3.134", "In 1.937 7.660 6.479", "In 3.208 10.137 11.269", "In 5.200 10.931 1.249", "In 2.106 2.601 3.384", "In 9.438 7.240 5.281", "In 10.865 9.771 2.939", "In 3.660 2.991 10.978", "In 8.052 11.964 3.838", "In 0.699 7.994 1.027", "In 9.796 2.444 12.219", "In 10.025 3.759 9.416", "In 9.617 3.995 5.627", "In 5.850 0.080 10.795", "In 10.197 6.825 1.461", "In 9.787 12.296 9.955", "In 1.160 11.276 7.492", "In 4.278 11.301 4.273", "In 0.650 1.665 0.322", "In 1.766 4.603 8.258", "In 5.399 2.373 3.854", "In 4.486 10.062 7.730", "Al 8.409 6.306 11.074", "Al 8.156 5.611 7.787", "Al 4.591 7.892 4.819", "Al 4.350 4.320 1.599", "Al 8.927 0.961 6.906", "Al 8.413 12.018 0.559", "Al 0.439 11.283 10.869", "Al 2.820 9.329 2.424", "Al 3.634 7.465 9.664", "Al 11.566 6.481 10.835", "Al 7.708 11.050 8.512", "Al 11.218 12.163 5.197", "Al 0.320 4.444 5.365", "Al 10.630 10.291 0.093", "Al 5.144 5.101 8.565", "Al 1.687 1.347 9.296", "Al 12.130 6.722 4.029", "Al 6.939 8.502 6.699", "Al 11.374 2.415 3.997", "Al 0.360 3.599 10.747", "Al 4.159 0.737 8.159", "Al 8.902 3.757 2.384", "Zn 10.504 9.095 8.570", "Zn 11.750 9.169 6.094", "Zn 12.068 4.394 1.678", "Zn 5.179 5.699 11.638", "Zn 2.951 1.815 6.105", "Zn 11.891 1.762 7.381", "Zn 0.768 8.480 9.309", "Zn 6.691 7.963 9.332", "Zn 7.111 5.835 1.439", "Zn 6.450 3.119 6.693", "Zn 6.562 1.919 0.738", "Zn 4.397 7.646 0.890", "Zn 10.739 0.448 2.084", "Zn 6.122 0.322 6.256", "Zn 7.705 8.801 0.145", "Zn 2.050 5.542 11.903", "Zn 3.682 4.681 5.644", "Zn 6.681 5.518 4.478", "Zn 1.496 11.663 1.691", "Zn 2.554 6.103 3.361", "Zn 6.891 3.602 10.777", "Zn 11.341 6.263 7.767", "O 0.440 8.001 5.111", "O 5.154 5.877 1.264", "O 11.415 10.500 4.785", "O 2.006 4.441 10.256", "O 7.878 8.633 5.249", "O 8.864 10.353 0.156", "O 9.466 0.407 11.912", "O 12.292 0.062 6.521", "O 6.130 10.866 3.294", "O 3.613 1.326 4.321", "O 1.482 2.079 10.955", "O 7.656 7.301 7.734", "O 7.664 7.900 10.930", "O 11.832 4.962 9.944", "O 2.495 0.533 7.494", "O 3.416 6.644 5.274", "O 3.737 4.657 7.615", "O 4.676 11.539 6.220", "O 10.110 1.199 8.252", "O 8.823 0.260 2.108", "O 6.652 4.638 7.842", "O 7.603 4.761 2.969", "O 11.466 7.578 9.449", "O 5.223 8.526 6.322", "O 12.378 9.657 7.914", "O 8.587 5.509 9.554", "O 3.359 11.198 2.440", "O 11.282 2.060 1.202", "O 11.632 0.717 3.834", "O 9.900 4.818 7.591", "O 8.202 5.593 5.789", "O 1.049 5.659 4.338", "O 2.022 3.442 5.530", "O 5.497 4.027 5.123", "O 7.166 5.352 11.947", "O 0.560 3.993 0.055", "O 11.299 2.583 10.720", "O 6.681 12.363 0.480", "O 2.178 7.208 8.623", "O 3.489 9.360 0.693", "O 1.095 9.726 2.193", "O 5.649 2.071 11.434", "O 6.660 0.909 4.502", "O 7.602 12.373 7.363", "O 5.899 7.216 3.876", "O 2.519 9.711 6.992", "O 7.615 11.824 10.075", "O 1.713 1.157 1.994", "O 9.728 2.982 3.749", "O 6.697 9.686 8.070", "O 0.165 3.440 3.373", "O 10.494 7.866 6.935", "O 8.306 2.556 6.503", "O 11.624 2.978 5.741", "O 3.322 4.311 3.018", "O 11.272 11.204 1.466", "O 5.107 6.807 8.982", "O 11.110 8.709 0.805", "O 5.142 4.355 10.168", "O 4.939 11.872 8.927", "O 12.249 6.457 2.176", "O 1.282 9.729 10.719", "O 6.064 8.992 1.196", "O 11.068 5.541 4.969", "O 10.601 7.765 3.605", "O 3.633 6.911 11.366", "O 4.065 9.174 9.646", "O 8.557 2.815 10.508", "O 0.573 6.865 11.763", "O 10.132 4.738 1.599", "O 8.813 10.136 3.171", "O 0.881 12.231 9.438", "O 9.517 0.112 5.458", "O 4.369 11.646 11.899", "O 0.488 5.463 6.947", "O 5.310 2.863 1.877", "O 2.622 7.476 2.061", "O 11.201 10.886 10.983", "O 1.058 12.047 12.299", "O 3.458 1.664 9.459", "O 0.773 2.644 8.460", "O 4.994 1.800 7.027", "O 8.214 7.469 1.644", "O 3.458 4.237 0.112", "O 3.724 9.164 3.970", "O 9.420 10.623 8.630", "O 8.227 2.812 1.065", "O 10.050 6.445 11.759"]}, "network_in_r²SCAN": {"percent_of_atoms_by_their_number_of_bonds": {"In": {"4": 18, "5": 55, "6": 27}, "Al": {"4": 73, "5": 23, "6": 5}, "Zn": {"4": 86, "5": 14}, "O": {"3": 61, "4": 39}}, "bonds'_quartiles_Å": {"In–O": [2.085, 2.133, 2.214], "Al–O": [1.756, 1.772, 1.814], "Zn–O": [1.946, 1.992, 2.046]}, "percent_of_linked_polyhedra_that_share": {"a corner": 83, "an edge": 17, "a face": 0}, "radius_of_a_cell's_widest_void_to_the_nuclei_Å": 2.7, "Bragg_strength": 0.15, "percent_of_crystal-like_atoms": 1, "mean_Bader_charges_e": {"In": 1.94, "Al": 2.57, "Zn": 1.32, "O": -1.46}}, "edge_states_in_HSE06": {"highest_filled": {"atoms_that_it_is_spread_over": 4, "percent_on": {"In": 1, "Al": 2, "Zn": 6, "O": 91}}, "lowest_empty": {"atoms_that_it_is_spread_over": 114, "percent_on": {"In": 27, "Al": 7, "Zn": 14, "O": 52}}}, "warnings_on_these_values": ["permittivities: soft_polar_mode", "DD-PBE0's ε∞: coarse_field_mesh"], "values": {"gap, in eV": {"r²SCAN": 1.63, "TASK": 2.65, "HSE06": 2.74, "HISS": 3.67, "DD-PBE0": 3.97, "DD-RSH-CAM": 4.73}, "valence edge against a reference at the O atoms, in eV": {"r²SCAN": -10.26, "TASK": -10.8, "HSE06": -11.07, "HISS": -12.13, "DD-PBE0": -11.88, "DD-RSH-CAM": -12.68}, "conduction edge against a reference at the O atoms, in eV": {"r²SCAN": -8.63, "TASK": -8.15, "HSE06": -8.33, "HISS": -8.46, "DD-PBE0": -7.91, "DD-RSH-CAM": -7.95}, "electron's effective mass, in m₀": {"r²SCAN": 0.303, "TASK": 0.369, "HSE06": 0.321}, "optical permittivity ε∞": {"r²SCAN": 3.64, "DD-PBE0": 3.28}, "ions' part of the static permittivity": {"r²SCAN": 8.4}, "density, in g/cm³": {"r²SCAN": 5.11}, "mean In–O bond, in Å": {"r²SCAN": 2.159}, "mean Al–O bond, in Å": {"r²SCAN": 1.803}, "mean Zn–O bond, in Å": {"r²SCAN": 2.006}, "mean number of bonds of In": {"r²SCAN": 5.09}, "mean number of bonds of Al": {"r²SCAN": 4.32}, "mean number of bonds of Zn": {"r²SCAN": 4.14}, "mean number of bonds of O": {"r²SCAN": 3.39}}, "run_times": ["single points in r²SCAN, TASK, HSE06, HISS, DD-PBE0, DD-RSH-CAM, with the search for lower states, in our DFT code (154 atoms): 145 s on one H100.", "effective masses by perturbation theory, in r²SCAN, TASK and HSE06, in our DFT code (154 atoms): 28 s on one H100.", "permittivities by perturbation theory, in r²SCAN and then DD-PBE0, in our DFT code (154 atoms): 64 s on one H100."]}